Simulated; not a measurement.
{"formula": "ZrSe3", "space_group": "P2_1/m", "property": "an insulator's quasiparticle gap, as photoemission measures it", "method": {"name": "a repeat of G₀W₀, starting from the crystal as relaxed in r²SCAN+rVV10", "program": "VASP 6.6.1", "settings": {"start": "r²SCAN"}, "as_run": ["G₀W₀ was repeated only on a coarser k-mesh and with the smaller bases, with no estimate of the repeat's own error. The corrections for finer meshes and for the largest basis are our DFT code's in both results, and are unchecked."], "by_quantity": ["band gap, least direct gap: G₀W₀ from r²SCAN"], "the_first_calculation_in_general": "One step of many-body perturbation theory corrects a starting functional's band edges for screened exchange and correlation. Excitons, phonons and spin–orbit coupling, which usually lower absorption edges, are left out. Started from r²SCAN it averaged 0.1 eV above 24 simple solids' measured gaps, and started from HSE06 0.3, scattering by 0.2. From r²SCAN, shallow filled d levels left gaps too narrow, by 1.4 eV in CuCl and 0.5 in ZnO, probably partly because our basis is incomplete. Our DFT code calculates the quasiparticle levels. Our own scripts extrapolate them in plane waves and k-points, interpolate the corrections onto the crystal's denser bands, and for heavy atoms may estimate spin–orbit coupling from its effect in r²SCAN."}, "notes": ["VASP repeated G₀W₀ from r²SCAN on the ground state's structure, with its own PAW files, on 4 k-points. VASP also repeated the runs that extrapolate the basis, up to a cutoff of 165 eV in the screening, on a coarse mesh. The corrections for finer meshes and higher cutoffs are our DFT code's."], "caution": "Some of these results are doubtful; see the notes after them.", "structure": {"cell": {"a": 5.438, "b": 3.762, "c": 9.494, "beta": 97.56}, "sites": [["Zr", "2e", 0.2144, 0.25, 0.3435], ["Se", "2e", 0.0446, 0.25, 0.8267], ["Se", "2e", 0.6141, 0.25, 0.8326], ["Se", "2e", 0.737, 0.25, 0.4456]], "relaxed_in": "r²SCAN+rVV10", "starting_structure": "a measured one from the Crystallography Open Database"}, "values": {"band_gap_by_G₀W₀_from_r²SCAN_in_eV": 1.35, "least_direct_gap_by_G₀W₀_from_r²SCAN_in_eV": 1.61, "excess_of_the_least_direct_gap_over_the_band_gap_by_G₀W₀_from_r²SCAN_in_eV": 0.25}, "notes_on_the_results": {"notes": ["Band gap by G₀W₀: 1.35 eV with VASP's runs in place of those of our DFT code, against 1.30 from our DFT code alone. The least direct gap is 1.61 eV, against 1.56.", "G₀W₀ was repeated only on a coarser k-mesh and with the smaller bases, with no estimate of the repeat's own error. The corrections for finer meshes and for the largest basis are our DFT code's in both results, and are unchecked."]}, "run_times": {"this_calculation": ["VASP, G₀W₀@r²SCAN quasiparticle energies with their ground state, 3 runs (8 atoms, 4 k-points): from 5.2 min (560 bands, 105 eV screening cutoff) to 9.1 min (1,008 bands, 165 eV screening cutoff) on 16 vCPUs, summing to 22 min."]}}